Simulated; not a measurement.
{"formula": "ZnO", "space_group": "P6_3mc", "property": "elastic stiffness", "method": {"name": "r²SCAN, from the stresses under strains of about 1% with the atoms relaxed, at 0 K", "program": "dft", "known_error": "In our tests of r²SCAN on semiconductors and insulators without moments, the bulk modulus was typically 6% from the measured one (167 crystals), and the shear modulus 4%, mostly too high (57)."}, "notes": ["The constants are the independent ones, in Voigt's notation, with x along a and y in the plane of a and b.", "The first three moduli are a polycrystal's, as Hill's means of Reuss's and Voigt's bounds, and they give the sound speeds and the Debye temperature. The hydrostatic bulk modulus is a single crystal's, in the limit of zero pressure. The minimum conductivity is Cahill's estimate of what vibrations alone would carry in the same solid fully disordered, at high temperature, and isn't the crystal's.", "An elastically stable crystal can still have unstable vibrations.", "The remaining notes are on the crystal's structure and ground state.", "A crystal with this formula and space group has been made, but this one began from another, predicted structure, and needn't have the same arrangement of atoms.", "The gap of an oxide of Zn, Cd, In or tetravalent Sn in r²SCAN is often half the real one."], "values": {"bulk_modulus_GPa": 150, "shear_modulus_GPa": 41.5, "young_modulus_GPa": 114, "poisson_ratio": 0.37, "elastically_stable": true, "elastic_constants_GPa": {"C11": 210, "C12": 133, "C13": 108, "C33": 234, "C44": 36.1}, "density_g_per_cm3": 5.73, "hydrostatic_bulk_modulus_GPa": 150, "bulk_modulus_bounds_GPa": [150, 150], "shear_modulus_bounds_GPa": [40.5, 42.4], "universal_anisotropy_index": 0.24, "bulk_over_shear_modulus": 3.62, "young_moduli_along_x_y_z_GPa": [117, 117, 167], "linear_compressibilities_along_x_y_z_per_TPa": [2.22, 2.22, 2.23], "longitudinal_sound_speed_km_per_s": 5.99, "transverse_sound_speed_km_per_s": 2.69, "mean_sound_speed_km_per_s": 3.04, "debye_temperature_K": 397, "minimum_lattice_thermal_conductivity_W_per_m_K": 1.2}, "measured": ["Measured on ZnO (wurtzite, P63mc): Debye temperature 416 K (extrapolated to 0 K).", "Measured on ZnO (wurtzite, P63mc): Debye temperature 416 K (calorimetric, low-temperature limit).", "Measured on ZnO (wurtzite, P63mc): Poisson's ratio 0.35 (Voigt average from measured single-crystal stiffnesses).", "Measured on ZnO (wurtzite, P63mc): Poisson's ratio 0.353 (single crystal, 298 K, Hill average from single-crystal constants, ultrasonic pulse).", "Measured on ZnO (zincite, P63mc): Poisson's ratio 0.357 (polycrystal, 298 K, 99% dense, ultrasonic interferometry).", "Measured on ZnO (wurtzite, P63mc): Young's modulus 126 GPa (single crystal, average computed from measured stiffnesses).", "Measured on ZnO (wurtzite, P63mc): Young's modulus 124 GPa (Voigt average from measured single-crystal stiffnesses).", "Measured on ZnO (hexagonal, P63mc): Young's modulus 122 GPa (293 K, polycrystal average from single-crystal data).", "Measured on ZnO (4-coordinated): bulk modulus 142.6 GPa.", "Measured on ZnO (wurtzite, P63mc): bulk modulus 143.58 GPa (single crystal, 293 K, adiabatic, Hill average, ultrasonic pulse).", "Measured on ZnO (zincite, P63mc): bulk modulus 141.1 GPa (adiabatic).", "Measured on ZnO (zincite, P63mc): density 5.6 g/cm³ (synthetic).", "Measured on ZnO (phase not stated): density 5606 kg/m³, or 5.606 g/cm³ (hexagonal).", "Measured on ZnO (zincite, P63mc): density 5.66 g/cm³ (293 K).", "Measured on ZnO (zincite, P63mc): longitudinal speed of sound 6.4 km/s.", "Measured on ZnO (wurtzite, P63mc): shear modulus 46 GPa (single crystal, average computed from measured stiffnesses).", "Measured on ZnO (zincite, P63mc): shear modulus 44.2 GPa (polycrystal, 298 K, 99% dense, ultrasonic interferometry).", "Measured on ZnO (wurtzite, P63mc): shear modulus 45.55 GPa (single crystal, 293 K, Hill average from single-crystal constants, ultrasonic pulse).", "Measured on ZnO (wurtzite, P63mc): transverse speed of sound 2.833 km/s (single crystal, 293 K, Hill average from single-crystal constants, ultrasonic pulse).", "Measured on ZnO (wurtzite, P63mc): transverse speed of sound 2945 m/s.", "Measured on ZnO (wurtzite, P63mc): transverse speed of sound 2.857 km/s (single crystal, 298 K, Hill average from single-crystal constants, ultrasonic pulse)."], "structure": {"cell": {"a": 3.224, "c": 15.732}, "sites": [["Zn", "2a", 0, 0, 0], ["Zn", "2b", "1/3", "2/3", 0.1665], ["Zn", "2b", "1/3", "2/3", 0.8333], ["O", "2a", 0, 0, 0.1252], ["O", "2b", "1/3", "2/3", 0.292], ["O", "2b", "1/3", "2/3", 0.9588]], "relaxed_in": "r²SCAN", "starting_structure": "a calculated one from the Open Quantum Materials Database"}, "ground_state": {"method": "r²SCAN", "program": "dft", "energy_above_hull_meV_per_atom": 6, "magnetic_order": "none"}, "notes_on_the_results": {"notes": ["The remaining notes are on the crystal's structure and ground state.", "The crystal lies 6 meV per atom above another structure of this formula, a measured one (COD 2300450) in space group P6_3mc too but with its atoms arranged differently."]}, "run_times": {"this_property": ["r²SCAN relaxation in a fixed cell for the elastic constants, 3 runs (12 atoms, 162 k-points): from 13 s (2 steps) to 20 s (4 steps) on 4 vCPUs (AMD EPYC), summing to 53 s.", "r²SCAN relaxation in a fixed cell for the elastic constants, 2 runs (12 atoms, 162 k-points, 4 steps): 12 to 14 s each on 16 vCPUs (AMD EPYC).", "Together these used 10 vCPU-minutes."]}}